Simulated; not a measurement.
{"formula": "BaGa4Se7", "space_group": "Pc", "property": "relaxed structure and ground state", "method": {"name": "r²SCAN-L", "program": "VASP 6.6.1", "in_general": "The crystal is relaxed with density functional theory in VASP, a plane-wave PAW code, using r²SCAN-L, a meta-GGA functional that takes the density's Laplacian in place of the orbitals' kinetic energy, with spin. DFT starts from a learned potential's guess (PET-MAD or PET-OMat) where that lies near the starting structure, and from the starting structure too where the guess goes far. A few collinear magnetic orders are tried wherever a moment survives, and the relaxation keeps the starting symmetry unless such an order lowers it. All this is at 0 K, for perfectly ordered crystals, without zero-point energy, spin–orbit coupling, a Hubbard U or long-range dispersion forces. VASP gives the energies, forces and stresses, and our own optimiser moves the atoms and the cell, with the stress corrected for the finite cutoff. With moments it converges badly in VASP at these settings. In our tests on 16 small magnets a tenth of its runs failed, and only four crystals had a result after four or more hours on 16 CPUs. Four elements that it doesn't take here converged in it to energies that seem too low by over 0.1 eV per atom, and a compound could do the same.", "caveats": ["In our tests this functional took one or more elements, which it isn't run on, to energies that seem too low by over 0.1 eV per atom. A compound could do the same."]}, "values": {"volume_Å3_per_atom": 27.09, "density_g_per_cm3": 4.95, "formation_energy_eV_per_atom": -0.98, "band_gap_eV": 1.88, "least_direct_gap_eV": 1.88, "magnetic_order": "none"}, "structure": {"cell": {"a": 7.711, "b": 6.603, "c": 14.896, "beta": 120.99}, "sites": [["Ba", "2a", 0, 0.1455, 0], ["Ga", "2a", 0.0762, 0.3485, 0.3213], ["Ga", "2a", 0.3308, 0.1312, 0.8243], ["Ga", "2a", 0.556, 0.3399, 0.3052], ["Ga", "2a", 0.5695, 0.483, 0.0468], ["Se", "2a", 0.2402, 0.4061, 0.505], ["Se", "2a", 0.2371, 0.4742, 0.739], ["Se", "2a", 0.4608, 0.0165, 0.2229], ["Se", "2a", 0.5699, 0.1301, 0.0087], ["Se", "2a", 0.7482, 0.4706, 0.7413], ["Se", "2a", 0.7812, 0.3568, 0.4907], ["Se", "2a", 1.0021, -0.0007, 0.7745]], "relaxed_in": "r²SCAN-L", "starting_structure": "a measured one from the Crystallography Open Database", "before_relaxation": {"space_group": "Pc", "cell": {"a": 7.625, "b": 6.511, "c": 14.702, "beta": 121.24}, "sites": [["Ba", "2a", 0, 0.1465, 0], ["Ga", "2a", 0.0712, 0.3417, 0.3184], ["Ga", "2a", 0.3265, 0.1368, 0.8212], ["Ga", "2a", 0.5567, 0.3341, 0.3055], ["Ga", "2a", 0.5639, 0.4928, 0.0464], ["Se", "2a", 0.2354, 0.3901, 0.5042], ["Se", "2a", 0.2345, 0.4822, 0.7367], ["Se", "2a", 0.4666, 0.008, 0.2231], ["Se", "2a", 0.558, 0.1367, 0.0075], ["Se", "2a", 0.747, 0.4693, 0.7423], ["Se", "2a", 0.7815, 0.3494, 0.4932], ["Se", "2a", 0.9936, 0.0052, 0.7657]]}}, "measured": ["Measured at 93 K: a = 7.625 Å, b = 6.511 Å, c = 14.702 Å and β = 121.24° (Yao et al., Inorganic Chemistry, 2010; COD 4316718). The relaxed volume is 4.2% larger. In the measured cell, the relaxed fractional coordinates put every atom within 0.11 Å of its measured place."], "notes_on_the_results": {"notes": ["Relaxed BaGa₄Se₇: space group Pc, 24 atoms in the primitive cell, 27.09 Å³ per atom, 4.95 g/cm³", "Neighbours: Ba has 12 Se at 3.39 to 4.33 Å [BaSe₁₂ anticuboctahedron; 1 more Se at 5.10 Å]. Ga1, Ga2, Ga3 and Ga4 have 4 Se at 2.38 to 2.51 Å [GaSe₄ tetrahedron, angles 98 to 126°]. Se1, Se3 and Se7 have 2 Ga at 2.38 to 2.41 Å (99 to 102° apart) and 2 Ba (1 at 3.47 to 3.50 and 1 at 4.07 to 4.22 Å). Se2 and Se5 have 3 Ga at 2.45 to 2.51 Å and 1 Ba at 3.94 to 3.95 Å. Se4 has 2 Ga at 2.39 and 2.40 Å (100° apart) and 1 Ba at 3.39 Å. Se6 has 2 Ga at 2.39 and 2.43 Å (102° apart) and 2 Ba at 3.66 and 3.69 Å. The shortest Ga–Ga distance is 3.64 Å.", "Formation energy: −0.980 eV per atom, from bcc Ba (space group Im-3m), α-Ga (space group Cmce) and trigonal Se (space group P3_121).", "Magnetism: no moments survive from a start with parallel spins.", "Band gap (r²SCAN-L): 1.88 eV, direct, at Γ."]}, "run_times": {"this_calculation": ["The learned potential PET-MAD, first guess at the structure, which DFT may not use (24 atoms): 13 s on 4 vCPUs (AMD EPYC).", "VASP, r²SCAN-L single point, 2 runs (24 atoms): 5.1 min (8 k-points, spin-polarised, light settings) and 13 min (36 k-points) on 16 vCPUs (AMD EPYC).", "The learned potential PET-OMat, finite-difference Hessian to precondition DFT's relaxation (24 atoms): 15 s on 4 vCPUs (AMD EPYC).", "VASP, r²SCAN-L relaxation (24 atoms, 8 k-points, 3 steps): 14 min on 16 vCPUs (AMD EPYC).", "VASP, r²SCAN-L single point with band energies (24 atoms, 18 k-points, bands at 71 k-points): 20 min on 16 vCPUs (AMD EPYC).", "Together these used 14 vCPU-hours."]}}